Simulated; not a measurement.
{"formula": "BaAg2In", "space_group": "R-3m", "property": "Bader charges", "method": {"name": "r²SCAN, with Bader's analysis of the density", "program": "our DFT code", "known_error": "In our tests on over 100 crystals, our DFT code's and VASP's mean charges of an element differed by 0.01 e in the median, and by about 0.3 e at most, in perchlorates, where our DFT code's match a calculation with all the electrons."}, "notes": ["A Bader charge is not an oxidation state: in a salt it's usually smaller, and in an alloy it also counts how the atoms share the space.", "Our own script averages the atoms' charges, and gives any maximum of the density on a bond between two like atoms of a non-metal or metalloid to those atoms.", "Electrons between the atoms, as in an electride, count as an atom's unless the density has a maximum there."], "caution": "The crystal's structure or ground state is in some doubt; see the notes after the results.", "structure": {"cell": {"a": 4.842, "c": 17.089}, "sites": [["Ba", "3a", 0, 0, 0], ["Ag", "6c", 0, 0, 0.1962], ["In", "3b", 0, 0, 0.5]], "relaxed_in": "r²SCAN", "starting_structure": "a calculated one from the Alexandria database"}, "values": {"mean_charges_e": {"Ba": 1.28, "Ag": -0.56, "In": -0.15}, "mean_basin_volumes_Å3": {"Ba": 31.2, "Ag": 27.0, "In": 30.4}}, "ground_state": {"method": "r²SCAN", "program": "our DFT code", "energy_above_hull_meV_per_atom": 46, "magnetic_order": "ferromagnetic", "kind_of_order_is_decided_in_this_method": false}, "notes_on_the_results": {"notes": ["The remaining notes are on the crystal's structure and ground state.", "The magnetic order is undecided, since no order with opposed spins was tried. DFT often gives a metal weak moments that the real one lacks, so this one's may not be real."]}, "run_times": {"this_property": ["Our DFT code, r²SCAN single point with Bader charges (4 atoms, 1,936 k-points, spin-polarised): 29 s on 16 vCPUs (AMD EPYC)."]}}